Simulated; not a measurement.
{"formula": "ZnIn2Se3S", "space_group": "P1", "property": "Seebeck coefficient against doping and temperature", "of": {"carriers": "holes"}, "method": {"name": "Boltzmann equation at a constant relaxation time, on HSE06's bands with spin–orbit coupling, as our own script fitted them to its levels and r²SCAN's", "program": "The DFT code and BoltzTraP2 26.3.1", "known_error": "In our only tests with gaps over 1 eV in r²SCAN, on three oxides and TiCoSb, whose gaps reach 2.2 eV, it fell short of all 14 measured coefficients, typically by a third."}, "notes": ["BoltzTraP2 interpolated the bands from 445 k-points that symmetry leaves distinct, and misses further points near the edges by about 1 meV.", "Each mass is that of one parabolic band with as many holes and the same conductivity or Seebeck coefficient.", "The values without an axis are for grains of all orientations side by side. In so low a symmetry the axes are the conductivity's principal ones, which are found anew at each doping and temperature.", "While one sign of carrier conducts, the coefficient depends on how the relaxation time changes with energy, and not on its length. The second set of values has scattering in proportion to the density of states, which in doped crystals missed measurements by more, nearly always falling short, and sometimes had the wrong sign.", "Doping only moves the Fermi level in the static crystal's bands, which is crude at 10²¹ per cm³. Phonon drag and polarons are left out, and whether the crystal can be so doped or so heated isn't calculated.", "The remaining notes are on the crystal's structure and ground state.", "The gap in r²SCAN+rVV10 is typically 20 to 30% too narrow, by our tests."], "caution": "Some of these results are doubtful; see the notes after them.", "values": {"net_doping_per_cm3": [1e+18, 1e+19, 1e+20, 1e+21], "seebeck_coefficient_microvolt_per_K": {"300 K": [449, 263, 134, 53], "600 K": [604, 409, 233, 102], "900 K": [687, 489, 300, 140]}, "seebeck_coefficient_with_scattering_by_density_of_states_microvolt_per_K": {"300 K": [346, 162, 49, 20], "600 K": [480, 286, 123, 41], "900 K": [564, 368, 187, 63]}, "seebeck_coefficient_by_axis_microvolt_per_K": {"best conducting": {"300 K": [444, 258, 126, 51], "600 K": [595, 400, 225, 98], "900 K": [678, 481, 292, 136]}, "second": {"300 K": [444, 260, 134, 53], "600 K": [604, 408, 233, 100], "900 K": [686, 489, 299, 139]}, "third": {"300 K": [484, 297, 155, 59], "600 K": [634, 437, 254, 112], "900 K": [710, 512, 320, 153]}}, "conductivity_over_relaxation_time_1e18_per_ohm_m_s": {"300 K": [0.045, 0.43, 3.4, 29], "600 K": [0.035, 0.34, 3.2, 28], "900 K": [0.03, 0.3, 3.0, 26]}, "conductivity_over_relaxation_time_by_axis_1e18_per_ohm_m_s": {"best conducting": {"300 K": [0.068, 0.64, 5.0, 38], "600 K": [0.049, 0.49, 4.5, 36], "900 K": [0.042, 0.42, 4.0, 34]}, "second": {"300 K": [0.051, 0.47, 3.8, 32], "600 K": [0.038, 0.38, 3.6, 31], "900 K": [0.034, 0.34, 3.3, 29]}, "third": {"300 K": [0.016, 0.16, 1.6, 16], "600 K": [0.016, 0.16, 1.6, 16], "900 K": [0.016, 0.16, 1.6, 16]}}, "fermi_level_below_the_valence_band_top_eV": {"300 K": [-0.07, 0.0, 0.09, 0.27], "600 K": [-0.21, -0.09, 0.04, 0.25], "900 K": [-0.39, -0.21, -0.02, 0.23]}, "conductivity_mass_in_electron_masses": {"300 K": [0.63, 0.66, 0.82, 0.97], "600 K": [0.81, 0.82, 0.88, 1.0], "900 K": [0.93, 0.93, 0.95, 1.1]}, "seebeck_mass_in_electron_masses": {"300 K": [0.71, 0.76, 1.1, 1.8], "600 K": [1.2, 1.2, 1.4, 1.8], "900 K": [1.5, 1.5, 1.6, 1.9]}, "highest_power_factor_over_relaxation_time_1e10_W_per_m_K2_s": {"300 K": 8.6, "600 K": 29, "900 K": 51}, "doping_at_that_power_factor_per_cm3": {"300 K": 5e+20, "600 K": 1e+21, "900 K": 1e+21}, "seebeck_coefficient_at_that_power_factor_microvolt_per_K": {"300 K": 72, "600 K": 102, "900 K": 140}, "with_a_coefficient_of_at_least_100_microvolt_per_K": {"highest_power_factor_over_relaxation_time_1e10_W_per_m_K2_s": {"300 K": 7.8}, "doping_at_that_power_factor_per_cm3": {"300 K": 2e+20}, "seebeck_coefficient_at_that_power_factor_microvolt_per_K": {"300 K": 101}}, "gap_of_these_bands_eV": 1.95}, "structure": {"cell": {"a": 5.64, "b": 5.649, "c": 6.952, "alpha": 66.15, "beta": 66.18, "gamma": 89.61}, "sites": [["Zn", "1a", 0, 0, 0], ["In", "1a", 0.5071, 0.4895, 0.0034], ["In", "1a", 0.756, 0.2444, 0.5091], ["Se", "1a", 0.1366, 0.0735, 0.2685], ["Se", "1a", 0.3513, 0.8616, 0.7384], ["Se", "1a", 0.6067, 0.6475, 0.2692], ["S", "1a", 0.9011, 0.3707, 0.7541]], "relaxed_in": "r²SCAN+rVV10", "starting_structure": "a calculated one from the Open Quantum Materials Database"}, "ground_state": {"method": "r²SCAN+rVV10", "program": "dft", "energy_above_hull_meV_per_atom": 10, "magnetic_order": "none"}, "notes_on_the_results": {"notes": ["The bands are r²SCAN's, corrected by a fit to HSE06's own levels at 48 k-points. Near the edges the fit misses a point that is left out of it by about 2 meV, on average.", "The bands have a gap of 1.95 eV, against a gap of 1.51 eV in r²SCAN with spin–orbit coupling.", "Within 0.3 eV of their top, the valence bands have maxima at Γ (one valley) and at Γ (one valley, 0.11 eV lower).", "The highest power factor is sought among the dopings of 10¹⁷ to 10²¹ per cm³ that give the coefficient the carriers' own sign, and leave the Fermi level within 0.5 eV of the gap. At 600 and 900 K it is still rising at one of those limits. At 300 K its coefficient is under 100 μV/K in size, so the carriers' own conduction of heat would leave a poor thermoelectric."]}, "run_times": {"this_property": ["r²SCAN single point, 2 runs (7 atoms): 13 s (4×4×4 k-mesh) and 38 s (240 k-points) on 4 vCPUs (AMD EPYC).", "r²SCAN single point with band energies (7 atoms, 4×4×4 k-mesh, bands at 202 k-points): 14 s on 16 vCPUs (AMD EPYC).", "r²SCAN single point with band energies (7 atoms, 4×4×4 k-mesh, bands at 7 k-points): 14 s on 4 vCPUs (AMD EPYC).", "r²SCAN+SOC single point with band energies, 7 runs (7 atoms, 4×4×4 k-mesh): from 8 s (bands at 6 k-points) to 41 s (bands at 9 k-points) on 16 vCPUs, summing to 3.2 min.", "Gaussian-process model of a hybrid's correction to the bands, 3 runs: 2 to 3 s each on 4 vCPUs (Intel Xeon), summing to 7 s.", "HSE06+SOC single point with band energies, 2 runs (7 atoms, 3×3×3 k-mesh, light settings): 89 s (bands at 15 k-points) and 2.3 min (bands at 19 k-points) on 16 vCPUs.", "BoltzTraP2, band interpolation and Boltzmann transport (7 atoms, 10 bands, 445 irreducible k-points): 10 s on 4 vCPUs (Intel Xeon).", "BoltzTraP2, band interpolation and search for valleys (7 atoms, 10 bands, 445 irreducible k-points): 7 s on 4 vCPUs (Intel Xeon).", "Together these used 2.0 vCPU-hours."]}}